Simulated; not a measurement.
{"formula": "Ru2NbGa", "space_group": "Fm-3m", "property": "plasma frequency and Fermi velocity", "method": {"name": "r²SCAN", "program": "The DFT code and BoltzTraP2 26.3.1", "known_error": "In our tests on 28 metals, its plasma frequencies missed the measured ones by 13% in the median and were mostly too high, most of all in the magnets Fe and FeSn, at 1.7 and 2.6 times the measured."}, "notes": ["BoltzTraP2 interpolated the bands from 286 irreducible k-points. The sums over the Fermi surface are at 300 K, without spin–orbit coupling. The plasma frequency is Drude's, unscreened. All electrons are taken to have one mean free path λ, which isn't calculated. Correlations that make electrons heavier are left out."], "caution": "Some of these results are doubtful; see the notes after them.", "structure": {"cell": {"a": 6.157}, "sites": [["Ru", "8c", 0.25, 0.25, 0.25], ["Nb", "4a", 0, 0, 0], ["Ga", "4b", 0.5, 0.5, 0.5]], "relaxed_in": "r²SCAN", "starting_structure": "a calculated one from the Open Quantum Materials Database"}, "values": {"plasma_frequency_eV": 1.22, "rms_fermi_velocity_1e5_m_per_s": 4.38, "resistivity_times_mean_free_path_1e-16_ohm_m2": 147}, "ground_state": {"method": "r²SCAN", "program": "dft", "energy_above_hull_meV_per_atom": 0, "magnetic_order": "none"}, "notes_on_the_results": {"notes": ["On their own k-mesh, these sums have 0.043 states per eV and atom at the Fermi level.", "In this method it has few carriers, whose number rests on a slight overlap of the bands, so these figures are only rough."]}, "run_times": {"this_property": ["r²SCAN single point with band energies, 5 runs (4 atoms, 9×9×9 k-mesh): from 6 s (bands at 56 k-points) to 21 s (bands at 286 k-points) on 4 vCPUs (AMD EPYC), summing to 51 s.", "BoltzTraP2, band interpolation and Boltzmann transport, 3 runs (4 atoms, 5 bands): from 5 s (56 irreducible k-points) to 7 s (286 irreducible k-points) on 4 vCPUs (Intel Xeon), summing to 17 s.", "Together these used 4.5 vCPU-minutes."]}}